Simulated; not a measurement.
{"formula": "Ba2AgZn5", "space_group": "Cmcm", "property": "Bader charges", "method": {"name": "r²SCAN, with Bader's analysis of the density", "program": "our DFT code", "known_error": "In our tests on over 100 crystals, our DFT code's and VASP's mean charges of an element differed by 0.01 e in the median, and by about 0.3 e at most, in perchlorates, where our DFT code's match a calculation with all the electrons."}, "notes": ["Sites are numbered by element in the order of the structure's list, and are given only where an element's atoms differ by 0.05 e or more.", "A Bader charge is not an oxidation state: in a salt it's usually smaller, and in an alloy it also counts how the atoms share the space.", "Our own script averages the atoms' charges, and gives any maximum of the density on a bond between two like atoms of a non-metal or metalloid to those atoms.", "Electrons between the atoms, as in an electride, count as an atom's unless the density has a maximum there."], "structure": {"cell": {"a": 4.602, "b": 17.392, "c": 9.59}, "sites": [["Ba", "4a", 0, 0, 0], ["Ba", "4c", 0, 0.1968, 0.25], ["Ag", "4c", 0, 0.5546, 0.25], ["Zn", "4c", 0, 0.3967, 0.25], ["Zn", "8f", 0, 0.1823, 0.6172], ["Zn", "8f", 0, 0.3418, 0.5034]], "relaxed_in": "r²SCAN", "starting_structure": "a calculated one from the Alexandria database"}, "values": {"mean_charges_e": {"Ba": 1.19, "Ag": -0.8, "Zn": -0.31}, "charges_of_unlike_sites_e": {"Ba1": 1.23, "Ba2": 1.14, "Zn1": -0.18, "Zn2": -0.35, "Zn3": -0.35}, "mean_basin_volumes_Å3": {"Ba": 27.4, "Ag": 30.9, "Zn": 21.3}}, "ground_state": {"method": "r²SCAN", "program": "our DFT code", "energy_above_hull_meV_per_atom": 73, "magnetic_order": "none"}, "run_times": {"this_property": ["Our DFT code, r²SCAN single point with Bader charges (16 atoms, 270 k-points): 24 s on 16 vCPUs (AMD EPYC)."]}}